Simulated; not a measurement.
{"formula": "Be4Te3Se", "space_group": "P-4m2", "property": "self-trapping of a carrier as a small polaron", "of": {"carrier": "electron"}, "method": {"name": "r²SCAN supercell at one k-point, searched from several distortions in PBEsol, with the carrier's self-interaction avoided by taking its energy from an orbital of the distorted, neutral cell and its forces from a run with a twentieth of it", "program": "VASP 6.6.1, with our DFT code for the permittivities", "known_error": "In 34 cases in oxides and halides, of which only three were free holes, it agreed with measurement on whether a carrier traps itself."}, "notes": ["A starting distortion around a single atom was calculated for Be, and for no other element.", "Only a few of the crystal's bonds and sites were distorted, so a trap elsewhere isn't ruled out.", "The values leave out spin–orbit coupling.", "The remaining notes are on the crystal's structure and ground state.", "The gap in r²SCAN is typically 20 to 30% too narrow, by our tests.", "With spin–orbit coupling a gap in r²SCAN is usually too narrow, so it needn't be nearer the real one than the gap without."], "values": {"trapping_energy_eV": 0.0}, "structure": {"cell": {"a": 3.92, "c": 11.049}, "sites": [["Be", "2g", 0, 0.5, 0.13], ["Be", "2g", 0, 0.5, 0.6103], ["Te", "1a", 0, 0, 0], ["Te", "2f", 0.5, 0.5, 0.2595], ["Se", "1d", 0, 0, 0.5]], "relaxed_in": "r²SCAN", "starting_structure": "a calculated one, made by putting other elements into a structure from the Materials Project or the Crystallography Open Database and relaxing it with the learned potential PET-OMat"}, "ground_state": {"method": "r²SCAN", "program": "our DFT code", "energy_above_hull_meV_per_atom": 28, "magnetic_order": "none"}, "notes_on_the_results": {"notes": ["The supercell has 64 atoms, and its images lie 11.1 Å apart. In that cell, at one mean-value k-point, away from Γ, VASP relaxed three starting distortions with PBEsol, in which none bound the electron, and then the likeliest of them with r²SCAN. In r²SCAN, at that k-point, the undistorted cell's lowest empty orbital is 55% on Be, 24% on Te and 20% on Se, counting only what lies within spheres about the atoms, which would miss much of it if it is s-like.", "No self-trapped electron was found. From the likeliest starting structure it spread too far to count as localised in both functionals, even when the forces that it exerts on the atoms were artificially increased. So the trapping energy is given as 0. A large polaron, wider than the cell, isn't ruled out."]}, "run_times": {"this_property": ["Our DFT code, r²SCAN single point (8 atoms, 50 k-points): 6 s on 4 vCPUs (AMD EPYC).", "Our DFT code, r²SCAN DFPT Γ-point phonons, permittivity and Born charges with their ground state (8 atoms, 100 k-points, further k-points of its own for the field's response): 30 s on 16 vCPUs (AMD EPYC)."]}}